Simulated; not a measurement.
{"formula": "SrCa(CO3)2", "space_group": "Pmc2_1", "property": "refractive index and optical absorption", "method": {"name": "r²SCAN by independent particles, moved to HSE06's gap, without excitons, local fields, phonons or spin–orbit coupling", "program": "dft", "known_error": "In our tests on 54 crystals with direct gaps over 1.2 eV, it missed the refractive index measured below the gap by 3% on average, while Abbe numbers were about a quarter too high, and absorption near the edge was often only half the measured."}, "notes": ["Local fields, which are strong in a molecule or a molecular ion, would lower the index most along its bonds, and can halve the birefringence, though they hardly changed a carbonate's.", "The onsets share the error of HSE06's gap. In our tests on 19 crystals other than halides to which it gave over 6 eV, HSE06 missed the measured gap, mostly an edge of absorption, by 0.65 eV on average, and was usually too narrow.", "Coordinates of k are in the reciprocal axes of the conventional cell.", "The remaining notes are on the crystal's structure and ground state.", "The gap in r²SCAN is typically 20 to 30% too narrow, by our tests."], "values": {"refractive_index_at_long_wavelengths": 1.64, "electronic_permittivity": 2.69, "refractive_index_at_589_nm": 1.65, "refractive_index_at_589_nm_by_polarisation": {"along a": 1.7, "along b": 1.69, "along c": 1.57}, "birefringence_at_long_wavelengths": 0.12, "birefringence_at_589_nm": 0.127, "abbe_number": 68, "onset_of_direct_absorption_at_1_per_μm_eV": 7.19, "onset_above_band_gap_eV": 0.41, "onset_of_direct_absorption_at_10_per_μm_eV": 8.35, "direct_absorption_at_589_nm_per_μm": 0, "efficiency_of_an_ideal_solar_cell_0.5_μm_thick_by_direct_absorption_percent": 0.0}, "structure": {"cell": {"a": 5.246, "b": 6.392, "c": 7.344}, "sites": [["Sr", "2a", 0, 0.1115, 0], ["Ca", "2b", 0.5, 0.4824, 0.2946], ["C", "2a", 0, 0.414, 0.5834], ["C", "2b", 0.5, 0.0384, 0.3222], ["O", "2a", 0, 0.2437, 0.6702], ["O", "2b", 0.5, 0.1503, 0.881], ["O", "4c", 0.211, 0.4922, 0.0409], ["O", "4c", 0.2884, 0.1373, 0.2967]], "relaxed_in": "r²SCAN", "starting_structure": "a calculated one from the Materials Project"}, "ground_state": {"method": "r²SCAN", "program": "dft", "energy_above_hull_meV_per_atom": 3, "magnetic_order": "none"}, "notes_on_the_results": {"notes": ["Every transition is moved up by 1.30 eV, which makes the least direct gap 6.85 eV, as in HSE06. The band gap in HSE06 is 6.79 eV, and without phonons nothing is absorbed between the two.", "The transition across r²SCAN's least direct gap, at a point near k = (0, 0.13, 0), is weak: its Kane energy 2|p|²/m is 0.04 eV, as a mean over polarisations (0.13 along a, 0.00 along b and 0.00 along c). The first transition at that point whose mean Kane energy is 1 eV or more lies 2.03 eV higher.", "Direct absorption that is under 1 per μm, but can still matter in a thick piece, begins at the least direct gap of 6.85 eV.", "Some polarisation reaches 1 per μm at 7.04 eV, and at 7.48 eV all of them do, a spread of 0.44 eV. By axis, it is first reached at 7.04 eV along a, 7.37 eV along b and 7.48 eV along c.", "Up to 14 eV, the mean ε₂, smoothed, has peaks of 6.3 at 9.1 eV and 2.4 at 12.8 eV."]}, "run_times": {"this_property": ["HSE06 single point with band energies (20 atoms, 24 k-points, bands at 2 k-points): 30 s on 16 vCPUs (AMD EPYC).", "r²SCAN single point with independent-particle optics, 2 runs (20 atoms, 72 k-points): 17 s (1 k-point for the optics, 59 empty bands) and 6.7 min (79 empty bands) on 4 vCPUs.", "Together these used 36 vCPU-minutes."]}}